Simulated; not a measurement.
{"formula": "CsNa2Cl3·2H2O", "space_group": "C2/c", "property": "phonon spectrum", "method": {"name": "harmonic phonons by finite displacements in r²SCAN", "program": "The DFT code for the forces and phonopy 4.13 for the interpolation, with our own scripts for the force constants and sums", "known_error": "In our tests of r²SCAN on insulators without moments, the highest optical frequency at Γ, without any longitudinal shift, was typically 1.3% from the measured one (91 crystals) and the entropy at 298 K 1.2% (62), with nine in ten within about 6 and 4%, but one soft polar mode was 30% too low."}, "notes": ["The force constants are from frozen waves at 6 distinct wavevectors, on a superlattice that is at least 11 Å across.", "The LO–TO splitting is from Born charges and ε∞ found by perturbation theory with r²SCAN.", "The optical frequencies at Γ are without the shift of the longitudinal modes.", "The sums over the modes are given whether or not the crystal survives to each temperature, and leave out anharmonicity and thermal expansion.", "An instability between the calculated wavevectors could be missed, as could a weak one to a uniform strain.", "The Debye temperature is that of a Debye spectrum with the same mean frequency, and can lie far from the usual one, which rests on the sound waves.", "The dispersion's lines are in the reciprocal axes of the conventional cell, and run from Γ up to the wave that doubles the primitive cell. A point with * is interpolated, which is least sure for the lowest branches, and can make a real mode imaginary. At ζ = 0 the longitudinal modes have their shift for that direction.", "Wavevectors q are in the reciprocal axes of the conventional cell.", "The remaining notes are on the crystal's structure and ground state.", "The gap in r²SCAN is typically 20 to 30% too narrow, by our tests."], "values": {"has_imaginary_modes": false, "highest_frequency_cm-1": 3586, "optical_frequencies_at_gamma_cm-1": [41, 42, 48, 62, 65, 67, 83, 83, 85, 93, 93, 100, 100, 105, 110, 112, 115, 115, 123, 125, 129, 140, 146, 146, 147, 149, 153, 153, 156, 159, 168, 173, 181, 181, 196, 197, 198, 208, 212, 212, 232, 254, 275, 299, 306, 502, 514, 526, 533, 580, 585, 591, 594, 686, 693, 699, 700, 1658, 1660, 1667, 1671, 3449, 3456, 3457, 3459, 3552, 3557, 3566, 3572], "highest_longitudinal_frequency_at_gamma_cm-1": 3585, "frequencies_at_zone_boundary_cm-1": {"q = (1, 0, 0)": [32, 37, 40, 43, 46, 49, 51, 71, 72, 72, 76, 91, 91, 94, 97, 104, 108, 111, 112, 115, 115, 116, 135, 135, 136, 140, 142, 144, 148, 148, 155, 157, 158, 170, 173, 186, 195, 197, 201, 202, 214, 216, 225, 232, 256, 280, 295, 307, 506, 515, 530, 534, 578, 585, 586, 601, 686, 687, 692, 718, 1659, 1660, 1669, 1674, 3451, 3452, 3454, 3469, 3552, 3554, 3567, 3586], "q = (0, 0, 1/2)": [33, 33, 35, 35, 50, 50, 65, 65, 74, 74, 87, 87, 91, 91, 95, 95, 105, 105, 108, 108, 120, 120, 131, 131, 140, 140, 142, 142, 148, 148, 162, 162, 174, 174, 186, 186, 189, 189, 201, 201, 206, 206, 229, 229, 266, 266, 304, 304, 508, 508, 532, 532, 584, 584, 593, 593, 688, 688, 709, 709, 1658, 1658, 1670, 1670, 3452, 3452, 3459, 3459, 3554, 3554, 3577, 3577], "q = (1/2, 1/2, 1/2)": [35, 35, 42, 52, 54, 64, 65, 70, 72, 80, 81, 87, 93, 96, 99, 100, 104, 106, 108, 113, 118, 119, 126, 133, 137, 141, 142, 146, 148, 155, 158, 160, 164, 169, 182, 187, 193, 195, 199, 200, 206, 209, 223, 224, 267, 267, 306, 306, 501, 505, 534, 540, 583, 586, 589, 593, 686, 691, 696, 704, 1659, 1662, 1669, 1672, 3456, 3459, 3464, 3468, 3559, 3560, 3563, 3566], "q = (1, 0, 1/2)": [35, 35, 40, 40, 54, 54, 62, 62, 67, 67, 84, 84, 94, 94, 98, 98, 105, 105, 111, 111, 124, 124, 127, 127, 140, 140, 143, 143, 154, 154, 159, 159, 163, 163, 181, 181, 198, 198, 202, 202, 207, 207, 225, 225, 271, 271, 302, 302, 508, 508, 529, 529, 584, 584, 591, 591, 689, 689, 706, 706, 1662, 1662, 1670, 1670, 3451, 3451, 3465, 3465, 3554, 3554, 3572, 3572], "q = (1/2, 1/2, 0)": [37, 37, 48, 53, 54, 56, 63, 75, 78, 82, 86, 87, 88, 92, 98, 100, 100, 102, 108, 115, 115, 118, 119, 130, 135, 140, 148, 148, 150, 155, 160, 166, 168, 170, 180, 187, 192, 195, 197, 198, 205, 207, 222, 231, 255, 282, 293, 312, 500, 505, 532, 542, 582, 587, 589, 593, 687, 690, 691, 706, 1659, 1662, 1669, 1671, 3455, 3460, 3460, 3471, 3560, 3561, 3563, 3564]}, "dispersion_cm-1": {"(ζ, 0, 0)": {"ζ = 0": [0, 0, 0, 41, 42, 49, 62, 65, 69, 83, 83, 85, 93, 93, 100, 100, 105, 110, 112, 115, 115, 123, 125, 129, 143, 146, 146, 147, 149, 153, 155, 156, 159, 173, 181, 181, 187, 197, 198, 208, 212, 213, 227, 233, 254, 275, 299, 307, 502, 518, 526, 533, 580, 585, 591, 594, 686, 693, 699, 700, 1660, 1665, 1667, 1671, 3449, 3456, 3459, 3459, 3552, 3557, 3572, 3584], "ζ = 1/2*": [21, 24, 41, 43, 48, 51, 53, 59, 74, 82, 85, 89, 91, 93, 95, 98, 104, 105, 110, 113, 116, 121, 129, 132, 139, 143, 144, 145, 149, 150, 156, 157, 167, 171, 181, 183, 190, 193, 199, 206, 212, 215, 225, 232, 255, 278, 297, 307, 504, 516, 530, 532, 579, 585, 587, 598, 687, 690, 692, 711, 1660, 1661, 1670, 1672, 3450, 3452, 3457, 3465, 3553, 3555, 3570, 3585], "ζ = 1": [32, 37, 40, 43, 46, 49, 51, 71, 72, 72, 76, 91, 91, 94, 97, 104, 108, 111, 112, 115, 115, 116, 135, 135, 136, 140, 142, 144, 148, 148, 155, 157, 158, 170, 173, 186, 195, 197, 201, 202, 214, 216, 225, 232, 256, 280, 295, 307, 506, 515, 530, 534, 578, 585, 586, 601, 686, 687, 692, 718, 1659, 1660, 1669, 1674, 3451, 3452, 3454, 3469, 3552, 3554, 3567, 3586]}, "(0, ζ, 0)": {"ζ = 0": [0, 0, 0, 41, 42, 48, 65, 67, 67, 83, 83, 85, 93, 93, 100, 100, 105, 112, 115, 115, 117, 123, 125, 129, 140, 146, 146, 148, 149, 153, 153, 159, 168, 173, 181, 181, 188, 196, 198, 198, 208, 213, 229, 232, 254, 275, 299, 306, 505, 514, 526, 533, 580, 585, 591, 596, 686, 693, 699, 715, 1658, 1663, 1667, 1671, 3449, 3457, 3459, 3480, 3552, 3558, 3566, 3572], "ζ = 1/2*": [36, 38, 41, 52, 52, 62, 65, 69, 77, 79, 81, 88, 92, 95, 98, 100, 103, 104, 111, 113, 113, 119, 119, 135, 139, 143, 145, 148, 151, 153, 155, 165, 168, 170, 178, 185, 190, 192, 199, 202, 205, 207, 222, 231, 255, 283, 293, 312, 502, 504, 533, 542, 582, 586, 591, 592, 687, 689, 691, 707, 1660, 1661, 1671, 1671, 3455, 3460, 3461, 3472, 3559, 3560, 3563, 3567], "ζ = 1": [32, 37, 40, 43, 46, 49, 51, 71, 72, 72, 76, 91, 91, 94, 97, 104, 108, 111, 112, 115, 115, 116, 135, 135, 136, 140, 142, 144, 148, 148, 155, 157, 158, 170, 173, 186, 195, 197, 201, 202, 214, 216, 225, 232, 256, 280, 295, 307, 506, 515, 530, 534, 578, 585, 586, 601, 686, 687, 692, 718, 1659, 1660, 1669, 1674, 3451, 3452, 3454, 3469, 3552, 3554, 3567, 3586]}, "(0, 0, ζ)": {"ζ = 0": [0, 0, 0, 42, 43, 53, 62, 65, 68, 83, 83, 85, 93, 93, 100, 101, 105, 110, 112, 115, 115, 123, 125, 129, 140, 146, 146, 147, 151, 153, 156, 159, 164, 173, 181, 181, 186, 197, 198, 205, 209, 212, 213, 243, 254, 275, 299, 306, 502, 521, 526, 533, 580, 587, 591, 594, 686, 699, 700, 710, 1659, 1660, 1667, 1671, 3449, 3456, 3459, 3459, 3552, 3557, 3572, 3579], "ζ = 1/4*": [19, 21, 32, 40, 41, 56, 61, 63, 69, 80, 85, 87, 88, 93, 101, 102, 104, 107, 108, 114, 117, 119, 129, 129, 140, 141, 145, 146, 149, 149, 160, 162, 166, 175, 182, 185, 186, 194, 199, 204, 206, 208, 220, 238, 258, 272, 301, 306, 502, 516, 529, 534, 581, 588, 590, 594, 686, 693, 705, 710, 1658, 1659, 1669, 1671, 3450, 3455, 3459, 3459, 3552, 3556, 3574, 3579], "ζ = 1/2": [33, 33, 35, 35, 50, 50, 65, 65, 74, 74, 87, 87, 91, 91, 95, 95, 105, 105, 108, 108, 120, 120, 131, 131, 140, 140, 142, 142, 148, 148, 162, 162, 174, 174, 186, 186, 189, 189, 201, 201, 206, 206, 229, 229, 266, 266, 304, 304, 508, 508, 532, 532, 584, 584, 593, 593, 688, 688, 709, 709, 1658, 1658, 1670, 1670, 3452, 3452, 3459, 3459, 3554, 3554, 3577, 3577]}}, "density_of_states": {"bin_width_cm-1": 200, "percent_of_modes": [54, 13, 11, 6, 0, 0, 0, 0, 6, 0, 0, 0, 0, 0, 0, 0, 0, 11]}, "mean_frequency_cm-1": 676, "mean_frequency_by_element_cm-1": {"Cs": 53, "Na": 164, "O": 359, "H": 1660, "Cl": 124}, "debye_temperature_of_the_mean_frequency_K": 1297, "widest_gap_cm-1": 1775, "branch_groups": [{"branches": 44, "range_cm-1": [0, 248], "kinetic_energy_percent": {"Cl": 40, "Na": 24, "O": 20, "Cs": 14}}, {"branches": 2, "range_cm-1": [254, 283], "kinetic_energy_percent": {"O": 63, "Na": 19, "Cl": 10}}, {"branches": 2, "range_cm-1": [293, 312], "kinetic_energy_percent": {"O": 47, "Na": 42}}, {"branches": 4, "range_cm-1": [500, 542], "kinetic_energy_percent": {"H": 95}}, {"branches": 4, "range_cm-1": [578, 601], "kinetic_energy_percent": {"H": 99}}, {"branches": 4, "range_cm-1": [686, 719], "kinetic_energy_percent": {"H": 94}}, {"branches": 4, "range_cm-1": [1658, 1674], "kinetic_energy_percent": {"H": 93}}, {"branches": 4, "range_cm-1": [3449, 3480], "kinetic_energy_percent": {"H": 95}}, {"branches": 4, "range_cm-1": [3552, 3586], "kinetic_energy_percent": {"H": 94}}], "zero_point_energy_meV_per_atom": 125.7, "vibrational_free_energy_meV_per_atom": {"50 K": 125, "100 K": 121, "200 K": 105, "298 K": 81, "600 K": -26, "1000 K": -217}, "vibrational_entropy_J_per_K_mol_atoms": {"50 K": 3.8, "100 K": 10.2, "200 K": 20.0, "298 K": 26.9, "600 K": 40.4, "1000 K": 51.2}, "isochoric_heat_capacity_J_per_K_mol_atoms": {"50 K": 6.5, "100 K": 11.9, "200 K": 16.2, "298 K": 18.1, "600 K": 20.4, "1000 K": 21.8}, "isochoric_specific_heat_at_298_K_J_per_g_K": 0.675, "mean_on_site_force_constant_N_per_m": {"Cs": 27, "Na": 43, "O": 547, "H": 266, "Cl": 38}, "rms_displacement_along_one_axis_at_298_K_Å": {"Cs": 0.173, "Na": 0.158, "O": 0.162, "H": 0.205, "Cl": 0.155}, "rms_displacement_along_one_axis_at_0_K_Å": {"Cs": 0.053, "Na": 0.074, "O": 0.08, "H": 0.149, "Cl": 0.067}, "rms_displacement_by_axis_at_298_K_Å": {"Cs": {"a": 0.16, "b": 0.169, "c": 0.201}, "Na": {"a": 0.15, "b": 0.164, "c": 0.156}, "O": {"a": 0.15, "b": 0.163, "c": 0.172}, "H": {"a": 0.202, "b": 0.203, "c": 0.218}, "Cl": {"a": 0.152, "b": 0.153, "c": 0.168}}}, "structure": {"cell": {"a": 17.054, "b": 5.806, "c": 10.627, "beta": 127.33}, "sites": [["Cs", "4c", 0.25, 0.25, 0], ["Na", "4a", 0, 0, 0], ["Na", "4e", 0, 0.335, 0.25], ["O", "8f", 0.1071, 0.2962, 0.1811], ["H", "8f", 0.1133, 0.4348, 0.1353], ["H", "8f", 0.1755, 0.251, 0.261], ["Cl", "4e", 0, 0.8199, 0.25], ["Cl", "8f", 0.1584, 0.2677, 0.5736]], "relaxed_in": "r²SCAN", "starting_structure": "a measured one from the Crystallography Open Database"}, "ground_state": {"method": "r²SCAN", "program": "dft", "energy_above_hull_meV_per_atom": 0, "magnetic_order": "none"}, "notes_on_the_results": {"notes": ["The zone's boundary is listed only where a wave doubles the cell. The softest mode there has 97% of its kinetic energy on Cs, and moves the atoms mostly along c. Cs moves furthest."]}, "run_times": {"this_property": ["r²SCAN single point (24 atoms, 32 k-points): 17 s on 4 vCPUs (AMD EPYC).", "r²SCAN single point, 178 runs: from 7 s (24 atoms, 32 k-points) to 23 s (48 atoms, 16 k-points) on 16 vCPUs (AMD EPYC), summing to 41 min.", "r²SCAN DFPT permittivity and Born charges with their ground state (24 atoms, 24 k-points, further k-points of its own for the field's response): 22 s on 16 vCPUs (AMD EPYC).", "phonopy, phonon spectrum and thermal properties from given force constants (24 atoms): 8 s on 4 vCPUs (AMD EPYC).", "phonopy, phonon density of states from given force constants (24 atoms): 4 s on 4 vCPUs (AMD EPYC).", "phonopy, phonon dispersion from given force constants (24 atoms): 2 s on 4 vCPUs (AMD EPYC).", "Together these used 11 vCPU-hours."]}}